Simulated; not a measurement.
{"formula": "ZnSnP2", "space_group": "I-42d", "property": "Mössbauer parameters", "of": {"nucleus": "119Sn"}, "method": {"name": "r²SCAN", "program": "dft", "known_error": "In our tests its isomer shifts missed 27 measured ones by 0.12 mm/s on average, and its splittings were typically a quarter off, and too large for tin(II)."}, "notes": ["The parameters are for atoms at rest. The splitting has the sign of eQVzz, for the excited nucleus's tabulated quadrupole moment Q of −132 mb (Stone, IAEA, INDC(NDS)-0833, 2021).", "The isomer shift is against CaSnO₃ or SnO₂, from the density at the nucleus by a straight line that is fitted to measured shifts. How well it ranks similar crystals hasn't been tested.", "Spin–orbit coupling is left out, which can move the gradients at and beside Sn. In our tests it moved some heavy elements' by next to nothing, and Bi's in Bi₂Se₃ by over half.", "The remaining notes are on the crystal's structure and ground state.", "The gap in r²SCAN is typically 20 to 30% too narrow, by our tests."], "structure": {"cell": {"a": 5.651, "c": 11.324}, "sites": [["Zn", "4a", 0, 0, 0], ["Sn", "4b", 0, 0, 0.5], ["P", "8d", 0.2283, 0.25, 0.125]], "relaxed_in": "r²SCAN", "starting_structure": "a calculated one from the Materials Project"}, "values": {"sites": {"Sn": {"isomer_shift_mm_per_s": 1.63, "quadrupole_splitting_mm_per_s": -0.02, "Vzz_1e21_V_per_m2": 0.28, "asymmetry": 0, "Vzz_axis": "along c"}}}, "ground_state": {"method": "r²SCAN", "program": "dft", "energy_above_hull_meV_per_atom": 0, "magnetic_order": "none"}, "notes_on_the_results": {"notes": ["By Löwdin's projections, Sn's valence shell holds 1.26 s and 2.20 p electrons, of which the p orbital along the axis of Vzz holds 0.74 electrons, and the two across it 0.73 each on average. These counts move charge from anions to cations, so they compare only between sites with like neighbours, and to about 0.03 electron. So small an imbalance says little about the gradient. In a few test crystals an s electron was worth about +3.6 mm/s of shift, and a p electron −0.4."]}, "run_times": {"this_property": ["r²SCAN single point with electric field gradients (8 atoms, 200 k-points): 16 s on 4 vCPUs (Intel Xeon).", "r²SCAN single point (8 atoms, 200 k-points): 11 s on 4 vCPUs (Intel Xeon).", "Together these used 1.8 vCPU-minutes."]}}